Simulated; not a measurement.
{"defect": "interstitial C", "place": "0.4 Å into the amorphous SiO₂ from interface 1, monoclinic HfO₂(001) under amorphous SiO₂", "stack": "monoclinic HfO₂(001) on amorphous SiO₂", "series": ["interstitial C in a stack of monoclinic HfO₂(001) on amorphous SiO₂, by its depth at interface 1, monoclinic HfO₂(001) under amorphous SiO₂"], "model": "The clean cell has 267 atoms and is 11.5 × 11.6 Å in the plane. It repeats 13 Å of monoclinic HfO₂ and 14 Å of amorphous SiO₂, with no vacuum. The periodic stack has 13 Å of monoclinic HfO₂(001), at its own lattice, and 14 Å of amorphous SiO₂, with two abrupt interfaces and no hydrogen. The glass was melted and quenched between the crystal's faces, with springs to keep the crystal whole, on the learned potential NEP89, and then annealed on the learned potential PET-MAD, while a restraint kept the layers from polarising along the normal. This one was chosen from 8 that r²SCAN relaxed, by their energies, gaps, built-in fields and odd coordinations. r²SCAN aged it by keeping whichever of 377 local disturbances lowered it, and relaxed its atoms and its period. It is one model of many possible local structures.", "method": "Plane-wave PAW DFT in our DFT code, with waves that fade out about a cutoff of 510 eV and end at 561, the one k-point (¼, ¼, ¼) and 0.01 eV of Gaussian smearing. The meta-GGA r²SCAN and the screened hybrid HSE06 each relaxed all the atoms, at a fixed lattice. The learned potential PET-MAD, which knows no charge, relaxed 70 starts near this site and proposed 20 forms. Rough neutral single points, and then the relaxed states' orbitals, suggested which charges could be stable with the Fermi level between about -0.5 and 6.9 eV on HSE06's scale below. No charge past ±4 was tried, nor past ±2 in a cell that differs from the clean one only by an O atom or an added H. r²SCAN relaxed the likeliest forms, and some that were built by rule, with the charge +4, +3, +2, +1, 0, −1 or −2. In each charge that it held, it also relaxed any new form among the lowest two that another learned potential found from those forms and 32 or more distortions. That search had two rounds, whose starts and forms are counted together, repeats included. The second had more and other distortions, and handed up to twice as many forms to r²SCAN. HSE06 relaxed the lowest of them and further starts, with the charge +2, +1, 0, −1 or −2. Each charge's lowest state was then solved again, in every functional, with a free spin and a search for lower electronic states. A charge counts only if it stays at the defect. Its periodic images are removed by this study's own solution of Komsa and Pasquarello's model, with a Gaussian charge and a fitted dipole between layers of calculated permittivity, lined up at the far atoms. As a check, HSE06 relaxed each state again in a cell of twice the area, without that search. A layer's band edges are calculated apart, in the same functional on a k-mesh, and lined up by the potential at its inner atoms. They are the bulk material's, and lack a thin layer's confinement, though a monolayer's are those of the lone sheet. A crystal's have r²SCAN's shift from spin–orbit coupling, which nothing else has, and a glass's lie in the tails of its bands. No energy has vibrations or temperature.", "known_errors": "Against 10 measured levels of dangling bonds at Si and SiC under SiO₂, HSE06 was 0.58 eV off on average (28% of the gap). That failed our check, as it did no better between like cases than predicting no change. On Si its +1/0 levels were on average 0.31 eV too low (28%), and its 0/−1 levels 0.13 eV too high (12%). On SiC those of a C adatom over a second-layer C, which may not be the measured centre, were 2.01 eV too high (62%). Against 46 measured levels of main-group defects in bulk crystals, placed in the middle of such stacks' channels, HSE06 gave a value for 43, and was 0.13 eV off on average (7% of the gap). That missed our marks, but beat predicting no change between like cases. Against 24 measured levels of transition metals placed likewise, HSE06 was 0.18 eV off on average (13% of the gap). That passed our check. Against 9 measured levels in insulators, which are less surely assigned, HSE06 gave a value for 7, and was 0.54 eV off on average (8% of the insulator's calculated gap), mostly too low. That missed our marks, but beat predicting no change between like cases. Against 36 measured valence offsets at insulators, HSE06 was 0.73 eV off on average (36% of their size), mostly too low. That missed our marks, but beat predicting no change between like cases. HSE06's isotropic hyperfine couplings were a median of 22% from 9 measured ones. That missed our marks, but beat predicting no change between like cases. This stack's HSE06 barrier for holes from monoclinic HfO₂ into amorphous SiO₂, as a mean over its interfaces, is 0.44 eV (43%) under the median of 2 laboratories' measurements. A 4×4 k-mesh moved r²SCAN's formation energies of seven defects by up to 0.03 eV (about 1%) in a stack on Si that is 12 Å wide, and a Si vacancy's by 0.18 eV (about 5%) in one of 11 Å. The search for forms had one round unless the method says two, and it can miss a lower one, above all in a glass. After one round, a harder search put some charge over 0.1 eV lower in r²SCAN in 18 of 70 random defects, by 0.55 eV on average (19% of those formation energies) and up to 1.3. After two, a third round did so in 8 of 50 others, by 0.47 eV on average (23% of those formation energies) and up to 1.0. A state with fewer than two unpaired electrons had our DFT code's light search for lower electronic states, and its standard one lowered none of 180 such states. In 139 defects, VASP's r²SCAN levels on the same structures differed by 0.02 eV on average (0.8% of the first layer's HSE06 gap).", "notes": ["In HSE06 these atoms have left their sites in the clean stack, by up to 2.7 Å: in charge +2, O249; in charge +1 and 0, O149 and O227; in charge −1, O227; in charge −2, O149. The energies and levels of such a charge include that rearrangement.", "In charge +1 and 0 the atoms ended in different forms in HSE06 and r²SCAN, so part of their difference is one of structure.", "In HSE06's charge −1 and −2 the stack has rebonded well beyond the defect, and an atom over 5 Å away has moved by over 1 Å. Its energy and levels include that rearrangement.", "In HSE06's charge +2, +1, 0 and −2 the added atom has pushed one of the stack's own over 2 Å away. The place given is the added atom's, and the trap may lie several Å from it.", "A cell of twice the area moves HSE06's energy of charge +2 by +0.16 eV, +1 by +0.22 eV, 0 by +0.27 eV and −1 by +0.32 eV, so the values aren't converged to better than that.", "In HSE06's charge −2 the atoms that have moved or rebonded reach nearly or right across the cell, so that form may need its own periodic images. ", "The defect may have further levels in its own layer's wider gap, since a charge whose orbital lies in the bands of monoclinic HfO₂ can't be kept on it here.", "In charge +2 it lies 2.6 Å into the amorphous SiO₂ from interface 1, monoclinic HfO₂(001) under amorphous SiO₂.", "In charge −1 it lies 0.8 Å into the monoclinic HfO₂ from interface 1, monoclinic HfO₂(001) under amorphous SiO₂."], "conventions": "Edges, levels and orbitals count from each functional's own valence edge of monoclinic HfO₂, where that layer comes nearest to the defect. A formation energy has the Fermi level there, and exchanges atoms with graphite. A solid element has its r²SCAN structure, a dense k-mesh, and no spin unless it's Cr, Mn, Fe, Co or Ni. Atoms keep their numbers in the clean stack. The near atoms' places count from the defect's centre, with z across the layers. Each is at its periodic image nearest that, so a bond may cross the cell's edge. An IAO charge is an atom's charge in our DFT code's intrinsic atomic orbitals. A distortion includes any shift of whole layers against each other, which so small a cell can exaggerate.", "band_edges_eV": {"HSE06": {"monoclinic HfO₂": {"valence": 0.0, "conduction": 5.68}, "amorphous SiO₂": {"valence": -0.54, "conduction": 6.93}}, "HISS": {"monoclinic HfO₂": {"valence": 0.0, "conduction": 6.51}, "amorphous SiO₂": {"valence": -0.62, "conduction": 7.92}}, "TASK": {"monoclinic HfO₂": {"valence": 0.0, "conduction": 5.51}, "amorphous SiO₂": {"valence": -0.47, "conduction": 8.03}}, "r²SCAN": {"monoclinic HfO₂": {"valence": 0.0, "conduction": 4.58}, "amorphous SiO₂": {"valence": -0.45, "conduction": 5.92}}, "G₀W₀ from HSE06, in the bulk crystal, on HSE06's scale, with no like correction to the defect's levels": {"known_error": "G₀W₀'s edges aren't shown to be better than the hybrids'. It has no vertex terms or vibrations, its gap of Si is 1.41 eV, or 26% over the 1.12 measured at room temperature, and a start from r²SCAN made seven crystals' gaps 6 to 15% narrower.", "monoclinic HfO₂": {"valence": -0.84, "conduction": 5.76}}}, "lowest held charges as the Fermi level rises through the gap of monoclinic HfO₂": {"HSE06": ["+2", "0", "−2"], "HISS": ["+2", "0", "−2"], "TASK": ["+2", "−1", "−2"], "r²SCAN": ["+2", "0", "−1", "−2"]}, "charge_transition_levels": [{"charges": "+2/+1", "eV": {"HISS": 5.26, "TASK": 5.83, "r²SCAN": 3.98}, "against monoclinic HfO₂": {"in the gap": ["HSE06", "HISS", "r²SCAN"], "over the conduction edge": ["TASK"]}, "in_HSE06": {"both_charges_can_be_the_lowest": false, "mass_weighted_distortion_angstrom_root_u": 27.5, "note": "The two charges differ in their bonds, so the distortion and any relaxation energy include that rebonding, which may have a barrier.", "from the edges of monoclinic HfO₂, eV": {"over_valence": 4.71, "under_conduction": 0.97}, "from the edges of amorphous SiO₂, eV": {"over_valence": 5.26, "under_conduction": 2.22}, "at the fixed atoms of charge +1": {"vertical_level_eV": 1.33, "relaxation_energy_eV": 3.38}, "eV in a cell of twice the area": 4.77}}, {"charges": "+2/0", "eV": {"HISS": 4.81, "TASK": 4.53, "r²SCAN": 3.43}, "against monoclinic HfO₂": {"in the gap": ["HSE06", "HISS", "TASK", "r²SCAN"]}, "in_HSE06": {"both_charges_can_be_the_lowest": true, "mass_weighted_distortion_angstrom_root_u": 25.5, "note": "The two charges differ in their bonds, so the distortion and any relaxation energy include that rebonding, which may have a barrier.", "from the edges of monoclinic HfO₂, eV": {"over_valence": 4.19, "under_conduction": 1.5}, "from the edges of amorphous SiO₂, eV": {"over_valence": 4.73, "under_conduction": 2.74}, "eV in a cell of twice the area": 4.24}}, {"charges": "+1/0", "eV": {"HISS": 4.36, "TASK": 3.24, "r²SCAN": 2.89}, "against monoclinic HfO₂": {"in the gap": ["HSE06", "HISS", "TASK", "r²SCAN"]}, "in_HSE06": {"both_charges_can_be_the_lowest": false, "mass_weighted_distortion_angstrom_root_u": 6.4, "note": "The two charges differ in their bonds, so the distortion and any relaxation energy include that rebonding, which may have a barrier.", "from the edges of monoclinic HfO₂, eV": {"over_valence": 3.66, "under_conduction": 2.02}, "from the edges of amorphous SiO₂, eV": {"over_valence": 4.2, "under_conduction": 3.27}, "at the fixed atoms of charge +1": {"vertical_level_eV": 5.42, "relaxation_energy_eV": 1.76}, "at the fixed atoms of charge 0": {"vertical_level_eV": 2.04, "relaxation_energy_eV": 1.62}, "eV in a cell of twice the area": 3.72}}, {"charges": "0/−1", "against monoclinic HfO₂": {"in the gap": ["HSE06", "HISS", "TASK", "r²SCAN"]}, "in_HSE06": {"both_charges_can_be_the_lowest": false, "mass_weighted_distortion_angstrom_root_u": 18.3, "note": "The two charges differ in their bonds, so the distortion and any relaxation energy include that rebonding, which may have a barrier.", "from the edges of monoclinic HfO₂, eV": {"under_conduction": 1.2}, "from the edges of amorphous SiO₂, eV": {"over_valence": 5.02, "under_conduction": 2.45}, "at the fixed atoms of charge −1": {"vertical_level_eV": 2.62, "relaxation_energy_eV": 1.86}, "eV in a cell of twice the area": 4.52}}, {"charges": "0/−2", "eV": {"HISS": 4.99, "TASK": 3.88, "r²SCAN": 3.5}, "against monoclinic HfO₂": {"in the gap": ["HSE06", "HISS", "TASK", "r²SCAN"]}, "in_HSE06": {"both_charges_can_be_the_lowest": true, "mass_weighted_distortion_angstrom_root_u": 21.3, "note": "The two charges differ in their bonds, so the distortion and any relaxation energy include that rebonding, which may have a barrier.", "from the edges of monoclinic HfO₂, eV": {"over_valence": 4.33, "under_conduction": 1.35}, "from the edges of amorphous SiO₂, eV": {"under_conduction": 2.6}}}, {"charges": "−1/−2", "eV": {"TASK": 4.28, "r²SCAN": 3.56}, "against monoclinic HfO₂": {"in the gap": ["HSE06", "HISS", "TASK", "r²SCAN"]}, "in_HSE06": {"both_charges_can_be_the_lowest": false, "mass_weighted_distortion_angstrom_root_u": 19.1, "note": "The two charges differ in their bonds, so the distortion and any relaxation energy include that rebonding, which may have a barrier.", "from the edges of monoclinic HfO₂, eV": {"over_valence": 4.18, "under_conduction": 1.5}, "from the edges of amorphous SiO₂, eV": {"over_valence": 4.72, "under_conduction": 2.75}, "at the fixed atoms of charge −1": {"vertical_level_eV": 5.62, "relaxation_energy_eV": 1.44}, "at the fixed atoms of charge −2": {"vertical_level_eV": 1.87, "relaxation_energy_eV": 2.31}}}], "U = E(q+1) + E(q−1) − 2E(q), in eV, by q": {"+1": {"HSE06": -1.05, "HISS": -0.9, "TASK": -2.59, "r²SCAN": -1.09}, "−1": {"HSE06": -0.3, "TASK": 0.8, "r²SCAN": 0.11}}, "charge_states": [{"charge": "+2", "formation_energy_eV": {"HSE06": -3.89, "HISS": -5.0, "r²SCAN": -2.29}, "in_HSE06": {"net_spin_moment_mu_B": 0, "atoms": [{"atom": "C268", "bonds_angstrom": {"O149": 1.121}, "iao_charge": 0.22}, {"atom": "Hf44", "bonds_angstrom": {"O191": 1.909, "O121": 2.037, "O97": 2.082, "O118": 2.094, "O135": 2.16, "O104": 2.367, "O249": 2.625}, "iao_charge": 1.56, "iao_charge_in_the_clean_stack": 1.54}, {"atom": "O149", "bonds_angstrom": {"C268": 1.121}, "iao_charge": -0.19, "iao_charge_in_the_clean_stack": -0.86}, {"atom": "Hf45", "bonds_angstrom": {"O98": 2.006, "O255": 2.07, "O124": 2.097, "O117": 2.131, "O138": 2.203, "O106": 2.276}, "iao_charge": 1.62, "iao_charge_in_the_clean_stack": 1.57}, {"atom": "O249", "bonds_angstrom": {"Si161": 1.593, "Hf46": 2.009, "Hf44": 2.625}, "bond_angles_degrees": [98.4, 127.4, 131.6], "iao_charge": -0.84, "iao_charge_in_the_clean_stack": -0.71}, {"atom": "Hf46", "bonds_angstrom": {"O122": 1.951, "O249": 2.009, "O118": 2.03, "O227": 2.073, "O94": 2.162, "O106": 2.353}, "iao_charge": 1.57, "iao_charge_in_the_clean_stack": 1.56}, {"atom": "Si161", "bonds_angstrom": {"O249": 1.593, "O267": 1.612, "O211": 1.626, "O146": 1.682}, "bond_angles_degrees": [104.3, 108.3, 108.9, 109.5, 111.5, 113.8], "iao_charge": 1.77, "iao_charge_in_the_clean_stack": 1.78}], "new_bonds_angstrom": {"Hf44–O249": 2.62, "Hf46–O94": 2.16, "O149–C268": 1.12, "Si161–O249": 1.59}, "broken_bonds_angstrom": {"Hf44–O149": 5.57, "Hf45–O249": 3.92, "Hf46–O149": 5.72, "O149–Si161": 4.16}, "largest_move_of_a_host_atom_angstrom": {"within 5 Å": 4.04, "beyond": 0.64}, "included_correction_for_periodic_images_eV": 0.07, "near_atoms_angstrom": {"O227": [-0.41, 0.69], "Si152": [-1.83, 0.66, 0.27], "O249": [1.8, -0.8, -0.59], "Hf46": [0.38, -0.59, -1.98], "O211": [0.34, -1.91, 1.34], "Si161": [1.84, -1.63, 0.78], "O237": [-1.93, 1.87], "O233": [-2.78, -0.41, -0.57], "C268": [1.27, 1.49, 2.18], "O122": [-1.09, -1.87, -2.14], "O145": [-2.46, 2.02, -0.37], "Hf41": [-0.81, 2.57, -1.81], "O94": [-0.32, 0.99, -3.29], "O267": [2.73, -0.94, 1.93], "O118": [2.04, -0.11, -3.04], "O265": [-0.64, 3.92, -0.38], "O149": [1.96, 2.87], "O146": [2.46, -3.16, 0.47], "O106": [1.16, -2.55, -3.02], "O135": [3.95, 1.69, -0.64], "Hf44": [3.86, 0.02], "O191": [4.29, -1.6, -1.08], "Hf45": [1.54, -4.49, -1.89], "O104": [3.5, 2.03, -3.19], "O138": [0.39, -5.49, -0.29], "O117": [-0.4, -4.77, -2.73], "O124": [3.48, -3.87, -2.39], "O97": [4.24, -0.98, -3.79], "O121": [-5.66, 0.45, -2.41], "O255": [2.93, 5.67, -1.04], "O98": [1.88, -5.61, -3.52]}}, "change of HSE06's formation energy in a cell of twice the area, eV": 0.16, "higher_forms_without_the_electronic_search": {"r²SCAN": [{"eV_higher": 0.04, "net_spin_moment_mu_B": 0, "new_bonds_angstrom": {"Hf44–O249": 2.53, "Hf46–O94": 2.15, "O149–C268": 1.12, "Si161–O249": 1.6}, "broken_bonds_angstrom": {"Hf44–O149": 6.28, "Hf45–O249": 3.94, "Hf46–O149": 5.66, "O149–Si161": 3.95}}, {"eV_higher": 0.36, "net_spin_moment_mu_B": 0, "new_bonds_angstrom": {"Si166–O245": 1.64, "O266–C268": 1.13}, "broken_bonds_angstrom": {"Si166–O266": 3.29}}, {"eV_higher": 1.52, "net_spin_moment_mu_B": 0, "new_bonds_angstrom": {"Hf41–C268": 2.51, "Hf45–O146": 2.3, "Hf46–O94": 2.26, "Hf49–O146": 2.41, "O133–Si171": 1.93, "O149–C268": 1.15, "Si161–O227": 1.69, "Si161–O249": 1.63}, "broken_bonds_angstrom": {"Hf41–O227": 3.75, "Hf44–O149": 2.92, "Hf46–O149": 2.95, "Hf49–O108": 2.85, "O146–Si161": 3.32, "O149–Si161": 3.03}}, {"eV_higher": 1.6, "net_spin_moment_mu_B": 0, "new_bonds_angstrom": {"Hf41–O149": 2.21, "Hf45–O146": 2.71, "O133–Si171": 1.95, "O149–C268": 1.3, "Si152–C268": 1.88, "Si161–O249": 1.64, "O227–C268": 1.25}, "broken_bonds_angstrom": {"Hf41–O227": 4.27, "Hf44–O149": 4.03, "O149–Si161": 4.16, "Si152–O227": 2.81}}, {"eV_higher": 2.81, "net_spin_moment_mu_B": 0, "new_bonds_angstrom": {"O149–C268": 1.23, "Si161–C268": 1.9, "O227–C268": 1.36}, "broken_bonds_angstrom": {"Hf41–O227": 3.81, "O149–Si161": 2.83}}]}}, {"charge": "+1", "formation_energy_eV": {"HISS": 0.26, "r²SCAN": 1.69}, "in_HSE06": {"net_spin_moment_mu_B": 1, "atoms": [{"atom": "C268", "bonds_angstrom": {"O227": 1.35, "O149": 1.362, "Si152": 1.839}, "bond_angles_degrees": [104.5, 107.9, 142.7], "iao_charge": 0.0}, {"atom": "Hf41", "bonds_angstrom": {"O265": 2.005, "O130": 2.103, "O105": 2.114, "O149": 2.129, "O116": 2.146, "O94": 2.159, "O145": 2.225}, "iao_charge": 1.57, "iao_charge_in_the_clean_stack": 1.59}, {"atom": "O227", "bonds_angstrom": {"C268": 1.35, "Si161": 1.807, "Hf46": 2.214}, "bond_angles_degrees": [83.0, 98.5, 143.0], "iao_charge": -0.53, "iao_charge_in_the_clean_stack": -0.88}, {"atom": "Hf44", "bonds_angstrom": {"O191": 1.937, "O121": 1.991, "O97": 2.06, "O118": 2.109, "O135": 2.147, "O104": 2.229}, "iao_charge": 1.52, "iao_charge_in_the_clean_stack": 1.54}, {"atom": "O149", "bonds_angstrom": {"C268": 1.362, "Hf41": 2.129, "Hf46": 2.165}, "bond_angles_degrees": [84.7, 129.9, 130.4], "iao_charge": -0.54, "iao_charge_in_the_clean_stack": -0.86}, {"atom": "Si161", "bonds_angstrom": {"O211": 1.616, "O267": 1.661, "O249": 1.715, "O146": 1.74, "O227": 1.807}, "iao_charge": 1.75, "iao_charge_in_the_clean_stack": 1.78}, {"atom": "Si152", "bonds_angstrom": {"O237": 1.605, "O145": 1.638, "O233": 1.668, "C268": 1.839}, "bond_angles_degrees": [93.1, 99.5, 114.3, 115.1, 115.5, 116.2], "iao_charge": 1.61, "iao_charge_in_the_clean_stack": 1.76}], "new_bonds_angstrom": {"Hf41–O149": 2.13, "Hf45–O146": 2.71, "O133–Si171": 2.08, "O149–C268": 1.36, "Si152–C268": 1.84, "Si161–O227": 1.81, "Si161–O249": 1.71, "O227–C268": 1.35}, "broken_bonds_angstrom": {"Hf41–O227": 4.25, "Hf44–O149": 3.95, "O149–Si161": 3.88, "Si152–O227": 3.03}, "largest_move_of_a_host_atom_angstrom": {"within 5 Å": 2.5, "beyond": 1.26}, "hirshfeld_spins": {"C268": 0.48, "O227": 0.15, "O149": 0.14, "Si152": 0.09}, "hyperfine_couplings_MHz": [{"atom": "C268", "isotope": "C-13", "isotropic": 118.5, "principal_values": [54.4, 56.2, 244.8]}, {"atom": "O227", "isotope": "O-17", "isotropic": -22.5, "principal_values": [-74.9, 2.9, 4.6]}, {"atom": "O149", "isotope": "O-17", "isotropic": -14.0, "principal_values": [-59.5, 7.9, 9.7]}, {"atom": "Si152", "isotope": "Si-29", "isotropic": 27.2, "principal_values": [16.4, 30.4, 34.9]}], "localised_orbitals": [{"eV": 2.16, "spin": "up", "filling": 1.0, "share_on_the_near_atoms": 0.96, "largest_shares": {"C268": 0.47, "O227": 0.16, "O149": 0.15}}, {"eV": 4.88, "spin": "down", "filling": 0.0, "share_on_the_near_atoms": 0.92, "largest_shares": {"C268": 0.41, "O227": 0.12, "O149": 0.1, "Hf46": 0.08}}], "included_correction_for_periodic_images_eV": 0.05, "near_atoms_angstrom": {"C268": [0.03, 0.29, 0.12], "O227": [1.08, -0.55, 0.27], "O149": [0.28, 0.95, -1.05], "Si152": [-1.77, 0.47, 0.49], "Hf46": [0.66, -1.03, -1.85], "O145": [-2.09, 1.8, -0.4], "Si161": [1.53, -2.2, 0.84], "O233": [-2.76, -0.5, -0.44], "O249": [1.13, -2.63], "O237": [-2.13, 0.57, 2.05], "O122": [-1.12, -1.67, -2.29], "O211": [0.2, -2.68, 1.62], "Hf41": [-0.7, 2.62, -1.93], "O267": [2.42, -1.45, 2.02], "O118": [2.07, -0.04, -2.95], "O94": [-0.28, 1.35, -3.63], "O265": [-0.61, 3.94, -0.43], "O130": [1.32, 2.97, -2.39], "O191": [4.02, -1.5, -1.21], "O146": [2.63, -3.54, 0.67], "O116": [-2.58, 2.25, -2.9], "Hf44": [4.0, 0.2, -2.14], "O135": [4.1, 1.81, -0.72], "O104": [3.56, 2.1, -3.22], "O105": [-0.98, 4.32, -3.15], "O97": [4.31, -0.79, -3.92], "O121": [-5.51, 0.49, -2.41]}}, "change of HSE06's formation energy in a cell of twice the area, eV": 0.22, "higher_forms_without_the_electronic_search": {"HSE06": [{"net_spin_moment_mu_B": 1, "new_bonds_angstrom": {"Hf41–C268": 2.32, "Hf45–O146": 2.33, "Hf46–C268": 2.47, "Hf49–O146": 2.41, "O133–Si171": 1.94, "O149–C268": 1.2, "Si161–O227": 1.67, "Si161–O249": 1.64}, "broken_bonds_angstrom": {"Hf41–O227": 3.81, "Hf49–O108": 2.84, "O146–Si161": 3.41, "O149–Si161": 2.97}}], "r²SCAN": [{"eV_higher": 0.09, "net_spin_moment_mu_B": 1, "new_bonds_angstrom": {"Hf41–C268": 2.36, "Hf45–O146": 2.6, "Hf46–O94": 2.6, "Hf46–C268": 2.41, "O133–Si171": 2.09, "O149–C268": 1.21, "Si161–O249": 1.61}, "broken_bonds_angstrom": {"Hf41–O227": 3.62, "O149–Si161": 3.37}}, {"eV_higher": 0.28, "net_spin_moment_mu_B": 1, "new_bonds_angstrom": {"Hf45–O146": 2.57, "Hf46–O94": 2.46, "Hf46–C268": 2.3, "O133–Si171": 2.09, "O149–C268": 1.16, "Si161–O249": 1.61}, "broken_bonds_angstrom": {"Hf41–O227": 3.79, "Hf44–O149": 3.82, "Hf46–O149": 3.41, "O149–Si161": 3.72}}, {"eV_higher": 0.83, "net_spin_moment_mu_B": 1, "new_bonds_angstrom": {"O149–C268": 1.32, "Si161–C268": 1.85, "O227–C268": 1.48}, "broken_bonds_angstrom": {"Hf41–O227": 3.65, "O149–Si161": 2.84}}, {"eV_higher": 1.53, "net_spin_moment_mu_B": 1, "new_bonds_angstrom": {"Hf41–C268": 2.83, "Hf46–C268": 2.36, "O149–C268": 1.47, "O227–C268": 1.41}, "broken_bonds_angstrom": {"Hf44–O149": 3.0}}]}}, {"charge": "0", "formation_energy_eV": {"HISS": 4.62, "r²SCAN": 4.57}, "in_HSE06": {"net_spin_moment_mu_B": 0, "atoms": [{"atom": "C268", "bonds_angstrom": {"O227": 1.369, "O149": 1.445, "Si152": 1.819, "Hf46": 2.157}, "bond_angles_degrees": [67.5, 102.4, 105.1, 108.8, 121.5, 132.2], "iao_charge": -0.2}, {"atom": "Hf41", "bonds_angstrom": {"O265": 2.008, "O130": 2.096, "O149": 2.097, "O145": 2.171, "O116": 2.174, "O105": 2.176, "O94": 2.198}, "iao_charge": 1.57, "iao_charge_in_the_clean_stack": 1.59}, {"atom": "O227", "bonds_angstrom": {"C268": 1.369, "Si161": 1.704}, "bond_angles_degrees": [118.4], "iao_charge": -0.62, "iao_charge_in_the_clean_stack": -0.88}, {"atom": "Hf44", "bonds_angstrom": {"O191": 1.923, "O121": 2.003, "O97": 2.078, "O118": 2.078, "O135": 2.147, "O104": 2.244}, "iao_charge": 1.53, "iao_charge_in_the_clean_stack": 1.54}, {"atom": "O149", "bonds_angstrom": {"C268": 1.445, "Hf46": 2.087, "Hf41": 2.097}, "bond_angles_degrees": [72.7, 119.0, 132.4], "iao_charge": -0.55, "iao_charge_in_the_clean_stack": -0.86}, {"atom": "Si161", "bonds_angstrom": {"O211": 1.635, "O267": 1.681, "O227": 1.704, "O249": 1.729, "O146": 1.848}, "iao_charge": 1.73, "iao_charge_in_the_clean_stack": 1.78}, {"atom": "Si152", "bonds_angstrom": {"O237": 1.62, "O145": 1.655, "O233": 1.689, "C268": 1.819}, "bond_angles_degrees": [91.4, 104.9, 110.3, 112.5, 114.0, 119.8], "iao_charge": 1.59, "iao_charge_in_the_clean_stack": 1.76}], "new_bonds_angstrom": {"Hf41–O149": 2.1, "Hf45–O146": 2.57, "Hf46–O94": 2.73, "Hf46–C268": 2.16, "O149–C268": 1.44, "Si152–C268": 1.82, "Si161–O227": 1.7, "Si161–O249": 1.73, "O227–C268": 1.37}, "broken_bonds_angstrom": {"Hf41–O227": 4.29, "Hf44–O149": 3.86, "O149–Si161": 3.68, "Si152–O227": 2.92}, "largest_move_of_a_host_atom_angstrom": {"within 5 Å": 2.43, "beyond": 1.23}, "localised_orbitals": [{"eV": 2.72, "spin": "both", "filling": 1.0, "share_on_the_near_atoms": 0.96, "largest_shares": {"C268": 0.39, "O227": 0.19, "Hf46": 0.14, "O149": 0.08}}], "included_correction_for_periodic_images_eV": -0.01, "near_atoms_angstrom": {"C268": [0.0, 0.0, 0.0], "O227": [1.09, -0.34], "O149": [0.4, 1.01, -0.96], "Si152": [-1.71, 0.42, 0.45], "Hf46": [0.49, -0.84, -1.93], "Si161": [1.51, -1.99, 0.87], "O249": [1.17, -2.35, -0.78], "O145": [-2.06, 1.78, -0.42], "O233": [-2.8, -0.49, -0.47], "O237": [-2.13, 2.01], "O211": [0.2, -2.67, 1.58], "O122": [-1.21, -1.7, -2.36], "Hf41": [-0.65, 2.58, -1.87], "O267": [2.45, -1.54, 2.19], "O118": [2.11, -0.04, -2.97], "O94": [-0.25, 1.22, -3.55], "O265": [-0.59, 3.98, -0.44], "O130": [1.34, 2.98, -2.4], "O146": [2.59, -3.46, 0.6], "O116": [-2.54, 2.23, -2.89], "O191": [4.08, -1.44, -1.15], "Hf44": [3.99, 0.21, -2.12], "O135": [4.1, 1.84, -0.72], "O104": [3.57, 2.12, -3.23], "O105": [-0.96, 4.32, -3.13], "O97": [4.31, -0.83, -3.89], "O121": [-5.51, 0.52, -2.42]}}, "change of HSE06's formation energy in a cell of twice the area, eV": 0.27, "higher_forms_without_the_electronic_search": {"HSE06": [{"eV_higher": 0.2, "net_spin_moment_mu_B": 0, "new_bonds_angstrom": {"Hf41–C268": 2.16, "Hf45–O146": 2.33, "Hf49–O146": 2.44, "O133–Si171": 1.94, "O149–C268": 1.25, "Si161–O227": 1.66, "Si161–O249": 1.63}, "broken_bonds_angstrom": {"Hf41–O227": 3.77, "Hf49–O108": 2.84, "O149–Si161": 2.9}}], "r²SCAN": [{"eV_higher": 0.05, "net_spin_moment_mu_B": 0, "new_bonds_angstrom": {"Hf41–O149": 2.09, "Hf45–O146": 2.56, "Hf46–O94": 2.74, "Hf46–C268": 2.16, "O149–C268": 1.46, "Si152–C268": 1.82, "Si161–O227": 1.71, "Si161–O249": 1.73, "O227–C268": 1.38}, "broken_bonds_angstrom": {"Hf41–O227": 4.3, "Hf44–O149": 3.86, "O149–Si161": 3.7, "Si152–O227": 2.93}}, {"eV_higher": 0.26, "net_spin_moment_mu_B": 0, "new_bonds_angstrom": {"Hf31–O130": 2.75, "Hf41–C268": 2.65, "Hf45–O146": 2.24, "Hf49–O146": 2.62, "Hf50–C268": 2.49, "O133–Si171": 1.9, "O149–C268": 1.28, "Si161–O227": 1.67, "Si161–O249": 1.63}, "broken_bonds_angstrom": {"Hf41–O227": 3.82, "O146–Si161": 3.32, "O149–Si161": 2.78}}, {"eV_higher": 0.46, "net_spin_moment_mu_B": 0, "new_bonds_angstrom": {"Hf41–C268": 2.18, "Hf45–O146": 2.64, "Hf46–C268": 2.28, "O149–C268": 1.26, "Si161–O249": 1.61}, "broken_bonds_angstrom": {"Hf41–O227": 3.57, "O149–Si161": 3.3}}, {"eV_higher": 0.58, "net_spin_moment_mu_B": 0, "new_bonds_angstrom": {"Hf41–C268": 2.72, "Hf45–O146": 2.57, "Hf46–O94": 2.67, "Hf50–C268": 2.44, "O133–Si171": 2.02, "O149–C268": 1.27, "Si161–O249": 1.61}, "broken_bonds_angstrom": {"Hf41–O227": 3.73, "O149–Si161": 3.06}}, {"eV_higher": 0.74, "net_spin_moment_mu_B": 0, "new_bonds_angstrom": {"Hf41–C268": 2.26, "Hf45–O146": 2.71, "Hf46–C268": 2.2, "Hf50–O149": 2.4, "O133–Si171": 2.11, "O149–C268": 1.28, "Si161–O249": 1.61}, "broken_bonds_angstrom": {"Hf41–O227": 3.77, "Hf46–O149": 2.86, "O149–Si161": 4.13}}, {"eV_higher": 1.17, "net_spin_moment_mu_B": 0, "new_bonds_angstrom": {"Hf46–C268": 2.19, "O149–C268": 1.37, "Si161–C268": 1.77, "O227–C268": 1.5}, "broken_bonds_angstrom": {"Hf41–O227": 3.34, "O149–Si161": 2.89}}, {"eV_higher": 1.64, "net_spin_moment_mu_B": 0, "new_bonds_angstrom": {"Hf41–C268": 2.34, "Hf46–C268": 2.23, "O149–C268": 1.57, "O227–C268": 1.47}, "broken_bonds_angstrom": {"Hf41–O227": 3.23, "Hf44–O149": 2.94}}]}}, {"charge": "−1", "in_HSE06": {"net_spin_moment_mu_B": 1, "atoms": [{"atom": "C268", "bonds_angstrom": {"O149": 1.355, "Hf41": 2.291, "Hf50": 2.529}, "bond_angles_degrees": [93.1, 112.1, 153.8], "iao_charge": -0.45}, {"atom": "Hf41", "bonds_angstrom": {"O265": 2.035, "O94": 2.147, "O130": 2.166, "O145": 2.172, "O105": 2.227, "O116": 2.262, "C268": 2.291}, "iao_charge": 1.46, "iao_charge_in_the_clean_stack": 1.59}, {"atom": "O227", "bonds_angstrom": {"Si152": 1.635, "Si161": 1.662, "Hf46": 2.423}, "bond_angles_degrees": [86.8, 118.1, 144.9], "iao_charge": -0.87, "iao_charge_in_the_clean_stack": -0.88}, {"atom": "O146", "bonds_angstrom": {"Si184": 1.615, "Hf45": 2.231, "Hf49": 2.628}, "bond_angles_degrees": [96.5, 129.1, 132.9], "iao_charge": -0.92, "iao_charge_in_the_clean_stack": -0.93}, {"atom": "Si161", "bonds_angstrom": {"O211": 1.593, "O267": 1.61, "O249": 1.624, "O227": 1.662}, "bond_angles_degrees": [99.4, 102.0, 108.9, 113.0, 114.9, 117.8], "iao_charge": 1.8, "iao_charge_in_the_clean_stack": 1.78}, {"atom": "O149", "bonds_angstrom": {"C268": 1.355, "Hf46": 2.119, "Hf44": 2.26}, "bond_angles_degrees": [84.7, 100.8, 100.8], "iao_charge": -0.48, "iao_charge_in_the_clean_stack": -0.86}], "new_bonds_angstrom": {"Hf31–O130": 2.4, "Hf41–C268": 2.29, "Hf45–O146": 2.23, "Hf49–O146": 2.63, "Hf50–C268": 2.53, "O133–Si171": 1.92, "O149–C268": 1.36, "Si161–O227": 1.66, "Si161–O249": 1.62}, "broken_bonds_angstrom": {"Hf41–O227": 3.72, "O146–Si161": 3.34, "O149–Si161": 2.8}, "largest_move_of_a_host_atom_angstrom": {"within 5 Å": 1.46, "beyond": 1.2}, "hirshfeld_spins": {"C268": 0.48, "O149": 0.13, "Hf41": 0.09}, "hyperfine_couplings_MHz": [{"atom": "C268", "isotope": "C-13", "isotropic": 51.7, "principal_values": [-5.2, 1.3, 159.0]}, {"atom": "O149", "isotope": "O-17", "isotropic": -16.9, "principal_values": [-58.1, 1.9, 5.4]}, {"atom": "Hf41", "isotope": "Hf-177", "isotropic": 16.0, "principal_values": [12.2, 14.6, 21.3]}, {"atom": "O118", "isotope": "O-17", "isotropic": -10.4, "principal_values": [-19.9, -5.7, -5.6]}], "localised_orbitals": [{"eV": 2.59, "spin": "up", "filling": 1.0, "share_on_the_near_atoms": 0.92, "largest_shares": {"C268": 0.43, "O149": 0.15, "Hf46": 0.09}}, {"eV": 2.81, "spin": "down", "filling": 1.0, "share_on_the_near_atoms": 0.92, "largest_shares": {"C268": 0.42, "O149": 0.14, "Hf46": 0.1, "Hf50": 0.07}}, {"eV": 3.08, "spin": "up", "filling": 1.0, "share_on_the_near_atoms": 0.94, "largest_shares": {"C268": 0.49, "O149": 0.15}}, {"eV": 5.33, "spin": "down", "filling": 0.0, "share_on_the_near_atoms": 0.89, "largest_shares": {"C268": 0.36, "Hf41": 0.1, "Hf40": 0.09, "O149": 0.09}}], "included_correction_for_periodic_images_eV": 0.01, "near_atoms_angstrom": {"O227": [-0.33], "Si152": [-1.74, 0.32, 0.46], "Si161": [-1.54, 0.9], "Hf46": [0.64, -0.8, -1.86], "O149": [2.01, 0.36, -0.72], "C268": [1.37, 1.42, -1.28], "O145": [-1.8, 1.64, -0.48], "O249": [1.03, -2.32, -0.5], "O267": [2.07, -1.11, 1.72], "O233": [-2.85, -0.52, -0.4], "O122": [-1.14, -1.62, -2.22], "O237": [-2.16, 0.55], "O211": [-0.22, -2.35, 1.88], "Hf41": [-0.48, 2.61, -1.91], "O118": [2.06, -0.13, -3.18], "O94": [-0.25, 1.32, -3.61], "O265": [-0.6, 4.02, -0.45], "Hf44": [3.85, -2.03], "O116": [-2.51, 2.24, -2.85], "O130": [1.27, 3.58, -2.74], "Hf50": [2.9, 3.43, -1.51], "Hf45": [1.64, -4.3, -1.59], "O146": [3.05, -3.82, 0.08], "Si184": [3.02, -4.13, 1.66], "O105": [-1.05, 4.41, -3.09], "Hf49": [5.07, -3.1, -1.43]}}, "change of HSE06's formation energy in a cell of twice the area, eV": 0.32, "higher_forms_without_the_electronic_search": {"r²SCAN": [{"eV_higher": 0.5, "net_spin_moment_mu_B": 1, "new_bonds_angstrom": {"Hf31–O130": 2.43, "Hf40–C268": 2.91, "Hf41–C268": 2.4, "Hf45–O146": 2.57, "Hf46–O94": 2.46, "Hf50–C268": 2.38, "O133–Si171": 2.09, "O149–C268": 1.36, "Si161–O249": 1.6}, "broken_bonds_angstrom": {"Hf41–O227": 3.64, "O149–Si161": 3.1}}, {"eV_higher": 0.64, "net_spin_moment_mu_B": 1, "new_bonds_angstrom": {"Hf41–C268": 2.1, "Hf46–C268": 2.14, "Si161–O249": 1.89, "O227–C268": 1.42}, "broken_bonds_angstrom": {"Hf41–O227": 3.25}}, {"eV_higher": 0.78, "net_spin_moment_mu_B": 1, "new_bonds_angstrom": {"Hf41–O149": 2.06, "Hf44–C268": 2.22, "Hf45–O146": 2.69, "Hf50–C268": 2.41, "O133–Si171": 2.09, "O149–C268": 1.37, "Si161–O249": 1.61}, "broken_bonds_angstrom": {"Hf41–O227": 3.92, "Hf44–O149": 3.36, "O149–Si161": 4.27}}, {"eV_higher": 0.93, "net_spin_moment_mu_B": 1, "new_bonds_angstrom": {"Hf31–O130": 2.25, "Hf40–O149": 2.23, "Hf41–O149": 2.14, "Hf41–O266": 2.24, "Hf45–O146": 2.22, "Hf46–O94": 2.4, "Hf49–O146": 2.77, "Hf50–O149": 2.13, "O133–Si171": 2.04, "Si152–C268": 1.81, "Si161–O249": 1.64, "Si161–C268": 1.82, "O227–C268": 1.38}, "broken_bonds_angstrom": {"Hf31–O117": 2.92, "Hf41–O105": 2.99, "Hf41–O116": 3.01, "O146–Si161": 3.23, "O149–Si161": 4.39, "Si152–O227": 2.57}}, {"eV_higher": 1.14, "net_spin_moment_mu_B": 1, "new_bonds_angstrom": {"Hf31–O130": 2.41, "Hf40–O149": 2.38, "Hf41–O149": 2.1, "Hf41–O266": 2.35, "Hf41–C268": 2.37, "Hf45–O146": 2.6, "Hf46–O94": 2.47, "Hf50–O149": 2.25, "Si152–C268": 1.81, "Si161–O227": 1.85, "Si161–O249": 1.67, "O227–C268": 1.34}, "broken_bonds_angstrom": {"Hf41–O105": 2.99, "Hf41–O116": 3.04, "Hf41–O227": 3.32, "O149–Si161": 4.27, "Si152–O227": 2.94}}]}}, {"charge": "−2", "formation_energy_eV": {"HSE06": 13.14, "HISS": 14.61, "r²SCAN": 11.58}, "in_HSE06": {"net_spin_moment_mu_B": 0, "atoms": [{"atom": "C268", "bonds_angstrom": {"O227": 1.428, "Si161": 1.771, "Si152": 1.78}, "bond_angles_degrees": [109.1, 115.0, 135.9], "iao_charge": -0.79}, {"atom": "Hf41", "bonds_angstrom": {"O265": 2.074, "O227": 2.1, "O149": 2.1, "O94": 2.145, "O130": 2.214, "O145": 2.23, "O266": 2.271}, "iao_charge": 1.59, "iao_charge_in_the_clean_stack": 1.59}, {"atom": "O105", "bonds_angstrom": {"Hf37": 2.01, "Hf31": 2.029, "Hf47": 2.357}, "bond_angles_degrees": [111.0, 115.2, 121.6], "iao_charge": -0.78, "iao_charge_in_the_clean_stack": -0.79}, {"atom": "O116", "bonds_angstrom": {"Hf48": 1.999, "Hf37": 2.127, "Hf32": 2.153}, "bond_angles_degrees": [106.6, 106.7, 140.4], "iao_charge": -0.76}, {"atom": "Hf46", "bonds_angstrom": {"O122": 1.929, "O249": 2.053, "O227": 2.101, "O118": 2.104, "O106": 2.144}, "iao_charge": 1.44, "iao_charge_in_the_clean_stack": 1.56}, {"atom": "O149", "bonds_angstrom": {"Hf50": 2.077, "Hf41": 2.1, "Hf40": 2.164, "Hf44": 2.291}, "bond_angles_degrees": [92.0, 94.2, 97.9, 98.7, 100.4, 160.9], "iao_charge": -0.71, "iao_charge_in_the_clean_stack": -0.86}, {"atom": "O146", "bonds_angstrom": {"Si184": 1.639, "Si157": 1.957, "Hf49": 2.451, "Hf45": 2.536}, "bond_angles_degrees": [87.6, 91.9, 92.9, 94.0, 127.9, 138.0], "iao_charge": -0.92, "iao_charge_in_the_clean_stack": -0.93}, {"atom": "Si161", "bonds_angstrom": {"O211": 1.602, "O267": 1.623, "O249": 1.682, "C268": 1.771}, "bond_angles_degrees": [101.3, 106.0, 109.2, 109.8, 110.7, 119.1], "iao_charge": 1.63, "iao_charge_in_the_clean_stack": 1.78}], "new_bonds_angstrom": {"Hf31–O130": 2.2, "Hf40–O149": 2.16, "Hf41–O149": 2.1, "Hf41–O266": 2.27, "Hf45–O146": 2.54, "Hf49–O146": 2.45, "Hf50–O149": 2.08, "O133–Si171": 2.06, "O146–Si157": 1.96, "Si152–C268": 1.78, "Si161–O249": 1.68, "Si161–C268": 1.77, "O227–C268": 1.43}, "broken_bonds_angstrom": {"Hf41–O105": 3.01, "Hf41–O116": 3.21, "Hf46–O149": 3.15, "O149–Si161": 4.57, "Si152–O227": 2.62}, "largest_move_of_a_host_atom_angstrom": {"within 5 Å": 2.76, "beyond": 1.32}, "localised_orbitals": [{"eV": 2.54, "spin": "both", "filling": 1.0, "share_on_the_near_atoms": 0.97, "largest_shares": {"C268": 0.49, "O227": 0.16, "Hf46": 0.1}}], "included_correction_for_periodic_images_eV": -0.03, "near_atoms_angstrom": {"C268": [-0.12, -0.31, 0.3], "O227": [0.63, 0.61, -0.5], "Si152": [-1.8, 0.27, 0.42], "Si161": [0.81, -1.67, 0.95], "Hf46": [0.54, -1.07, -1.76], "O145": [-1.82, 1.57, -0.58], "Hf41": [0.06, 2.39, -1.45], "O249": [1.19, -2.52, -0.45], "O233": [-2.97, -0.4], "O237": [-2.29, 0.61, 1.94], "O122": [-1.21, -1.75, -2.23], "O267": [2.16, -1.36, 1.81], "O211": [-0.21, -2.53, 1.83], "O149": [1.99, 1.71, -1.9], "O94": [-0.26, 1.35, -3.3], "O118": [1.98, -0.28, -3.06], "O266": [1.56, 3.43, -0.11], "O265": [-0.79, 3.98, -0.43], "Hf48": [-3.73, 1.16, -1.61], "O106": [1.15, -2.61, -3.13], "Hf44": [3.81, 0.33, -2.11], "O116": [-2.75, 2.21, -3.0], "Hf40": [1.7, 1.77, -4.04], "O130": [1.25, 3.71, -2.77], "Hf50": [3.03, 3.49, -1.61], "Hf45": [1.56, -4.37, -1.64], "Hf32": [0.79, -4.43], "O146": [3.28, -3.95, 0.17], "Si184": [3.14, -4.22, 1.78], "O105": [-1.14, 4.65, -3.05], "Hf49": [4.94, -3.02, -1.38], "Hf47": [-1.75, -5.62, -1.14], "Hf37": [-2.83, 4.09, -3.99], "Hf31": [0.42, 5.09, -4.27], "Si157": [4.04, -5.74, 0.01]}}, "higher_forms_without_the_electronic_search": {"HSE06": [{"eV_higher": 0.27, "net_spin_moment_mu_B": 0, "new_bonds_angstrom": {"Hf31–O130": 2.3, "Hf40–C268": 2.75, "Hf41–C268": 2.09, "Hf45–O146": 2.22, "Hf49–O146": 2.67, "Hf50–C268": 2.53, "O133–Si171": 1.95, "O149–C268": 1.41, "Si161–O227": 1.66, "Si161–O249": 1.62}, "broken_bonds_angstrom": {"Hf41–O227": 3.62, "O146–Si161": 3.3, "O149–Si161": 2.79}}], "r²SCAN": [{"eV_higher": 0.14, "net_spin_moment_mu_B": 0, "new_bonds_angstrom": {"Hf31–O130": 2.3, "Hf40–C268": 2.81, "Hf41–C268": 2.07, "Hf45–O146": 2.23, "Hf49–O146": 2.66, "Hf50–C268": 2.56, "O133–Si171": 1.95, "O149–C268": 1.41, "Si161–O227": 1.66, "Si161–O249": 1.62}, "broken_bonds_angstrom": {"Hf41–O227": 3.62, "O146–Si161": 3.29, "O149–Si161": 2.8}}, {"eV_higher": 0.22, "net_spin_moment_mu_B": 0, "new_bonds_angstrom": {"Hf31–O130": 2.32, "Hf40–O149": 2.28, "Hf41–O149": 2.11, "Hf41–O266": 2.37, "Hf41–C268": 2.2, "Hf45–O146": 2.68, "Hf46–O94": 2.52, "Hf46–C268": 2.25, "Hf50–O149": 2.19, "Si152–C268": 1.78, "Si161–O227": 1.77, "Si161–O249": 1.7, "O227–C268": 1.44}, "broken_bonds_angstrom": {"Hf41–O105": 3.09, "Hf41–O116": 3.18, "Hf41–O227": 3.25, "O149–Si161": 4.27, "Si152–O227": 2.99}}, {"eV_higher": 0.63, "net_spin_moment_mu_B": 0, "new_bonds_angstrom": {"Hf31–O130": 2.32, "Hf40–C268": 2.55, "Hf41–C268": 2.29, "Hf45–O146": 2.56, "Hf46–O94": 2.38, "Hf46–C268": 2.27, "Hf50–C268": 2.3, "O133–Si171": 2.09, "O149–C268": 1.46, "Si161–O249": 1.6}, "broken_bonds_angstrom": {"Hf41–O227": 3.62, "Hf46–O106": 2.93, "O149–Si161": 3.09}}]}}], "agreement_of_the_functionals": {"formation_energies_of_one_sign": "5 of 5"}, "run_times": ["r²SCAN relaxation in our DFT code (267 atoms): 128 s on 16 vCPUs (AMD EPYC).", "search of the defect's forms with the learned potential PET-MAD, 2 runs (268 atoms): 656 to 932 s each on 16 vCPUs (AMD EPYC).", "r²SCAN single point with a search for lower states in our DFT code (267 atoms): 174 s on 32 vCPUs (AMD EPYC).", "r²SCAN rough single points on the proposed forms in our DFT code, 3 runs (268 atoms): 168 to 318 s each on 16 vCPUs (AMD EPYC 9755, Intel Xeon 6975P-C).", "r²SCAN relaxation in our DFT code, 56 runs (267 to 268 atoms): 15 to 59 s each on one H100.", "relaxations with a learned potential, and not DFT, 10 runs (268 atoms): 10 to 19 s each on one shared H100.", "r²SCAN single point with a search for lower states in our DFT code, 9 runs (268 atoms): 18 to 39 s each on one H100.", "HSE06 relaxation in our DFT code (267 atoms): 445 s on 32 vCPUs (AMD EPYC).", "HSE06 single point with a search for lower states in our DFT code (267 atoms): 61 s on one H200.", "HSE06 relaxation in our DFT code, 14 runs (268 to 535 atoms): 25 to 207 s each on one H100.", "HSE06 single point with a search for lower states in our DFT code, 11 runs (268 atoms): 56 to 130 s each on one H100.", "HISS single point with a search for lower states in our DFT code, 5 runs (268 atoms): 75 to 105 s each on one H100.", "HISS single point with a search for lower states in our DFT code (267 atoms): 89 s on one H200.", "TASK single point with a search for lower states in our DFT code, 5 runs (268 atoms): 19 to 25 s each on one H100.", "TASK single point with a search for lower states in our DFT code (267 atoms): 20 s on one H200."]}